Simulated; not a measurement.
{"formula": "Zr3NiIrAuAl3", "space_group": "P-6", "property": "Mössbauer parameters", "of": {"nucleus": "193Ir"}, "method": {"name": "r²SCAN", "program": "dft", "known_error": "These runs use's own PAW data, which differ from the ground state's."}, "notes": ["Spin–orbit coupling is left out, which can move the gradients at and beside Ir and Au. In our tests it moved some heavy elements' by next to nothing, and Bi's in Bi₂Se₃ by over half."], "values": {"sites": {"Ir": {"isomer_shift_mm_per_s": 2.09, "quadrupole_splitting_mm_per_s": 6.77, "Vzz_1e21_V_per_m2": 43.9, "asymmetry": 0, "Vzz_axis": "along c"}}}, "structure": {"cell": {"a": 7.108, "c": 3.555}, "sites": [["Zr", "3j", 0.0158, 0.405, 0], ["Ni", "1a", 0, 0, 0], ["Ir", "1d", "1/3", "2/3", 0.5], ["Au", "1f", "2/3", "1/3", 0.5], ["Al", "3k", 0.2436, 0.241, 0.5]], "relaxed_in": "r²SCAN", "starting_structure": "a calculated one from the Open Quantum Materials Database"}, "ground_state": {"method": "r²SCAN", "program": "dft", "energy_above_hull_meV_per_atom": 3, "magnetic_order": "none"}, "notes_on_the_results": {"notes": ["The parameters are for atoms at rest. Velocities are for the γ ray of 73 keV. The splitting has the sign of eQVzz, for the ground level's tabulated quadrupole moment Q of +751 mb (Stone, IAEA, INDC(NDS)-0833, 2021).", "By Löwdin's projections in the DFT code, Ir's d orbitals hold 7.98 electrons, and dxy + dx²−y² − (dxz + dyz)/2 − dz² is 0.00, with z along the axis of Vzz. These counts move charge from anions to cations, so they compare only between sites with like neighbours, and to about 0.03 electron. A positive imbalance makes Vzz more positive, but uneven p orbitals, which aren't counted, often outweigh it.", "The isomer shift is against Ir metal, from the density at the nucleus by a straight line that is fitted to the measured shifts of 7 sites. So few sites make the known error itself unsure, and five of them are complex ions, which we calculated in salts of our own choice."]}, "run_times": {"this_property": ["r²SCAN single point with electric field gradients (9 atoms, 3,312 k-points): 3.3 min on 4 vCPUs (Intel Xeon).", "r²SCAN single point with electric field gradients on a coarser k-mesh as a check (9 atoms, 1,458 k-points): 80 s on 4 vCPUs (Intel Xeon).", "r²SCAN single point (9 atoms, 686 k-points): 31 s on 4 vCPUs (AMD EPYC).", "Together these used 21 vCPU-minutes."]}}